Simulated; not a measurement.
{"formula": "HfZr2TiO", "space_group": "P4/mmm", "property": "magnetic moments under pressure", "method": {"name": "r²SCAN, from cells of slightly less and more volume with the shape and atoms relaxed, at 0 K", "program": "dft", "known_error": "In our tests of r²SCAN on three strongly magnetic metals, the net moment's fall with pressure was within 12% of the measured one in two of them, but three times too small in YFe₂, and in 29 crystals whose d ln m/d ln V was 1 or more, another meta-GGA found no magnetic order in half, and typically differed by a factor of two in the rest."}, "notes": ["The values leave out spin–orbit coupling."], "caution": "The crystal's structure or ground state is in some doubt; see the notes after the results.", "values": {"log_moment_slope_with_log_volume": null, "hydrostatic_bulk_modulus_GPa": 139}, "structure": {"cell": {"a": 4.59, "c": 4.121}, "sites": [["Hf", "1a", 0, 0, 0], ["Zr", "2e", 0, 0.5, 0.5], ["Ti", "1c", 0.5, 0.5, 0], ["O", "1d", 0.5, 0.5, 0.5]], "relaxed_in": "r²SCAN", "starting_structure": "a calculated one from the Alexandria database"}, "ground_state": {"method": "r²SCAN", "program": "dft", "energy_above_hull_meV_per_atom": 76, "magnetic_order": "ferromagnetic", "kind_of_order_is_decided_in_this_method": false}, "notes_on_the_results": {"notes": ["With 2% less and more volume (steps of 0.02 in ln V), and the shape and atoms relaxed, in the same magnetic order, the pressure changes by +2.89 and −2.67 GPa, which is a bulk modulus of 139 GPa. Each 1% of volume changes a by 0.35% and c by 0.30%.", "The moments are too weak for a slope, at 0.048 μB per atom. From the squeezed cell to the stretched one, the integral of the spin density's size is 0.042, 0.048 and 0.055 μB per atom.", "The remaining notes are on the crystal's structure and ground state.", "The magnetic order is undecided, since the lowest states are too close to rank with confidence. DFT often gives a metal weak moments that the real one lacks, so this one's may not be real.", "The moments vanish in a run with spin–orbit coupling, so the magnetic order that is given may exist only without it."]}, "run_times": {"this_property": ["r²SCAN relaxation in a fixed cell, 8 runs (5 atoms, 972 k-points, spin-polarised, 1 step): 7 to 36 s each on 16 vCPUs, summing to 1.8 min."]}}